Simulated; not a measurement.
{"series": "Responses to fields and strains: AlN with n La on cation sites, in a cell of 48 formula units, as a film at -1% strain", "what_changes": "the number n", "about": "These values are gathered from the members' own records, and the series may have further members that aren't given here. A pair of members is compared in the methods that have both. The methods disagree on it if two put it in opposite orders, each by more than any stated margin, and it's otherwise too close to tell if one is within that margin. Signs are counted likewise. A percentage is null where the mean size is within the margin. Agreement between methods doesn't show that they're right.", "quantities": [{"quantity": "the wurtzite phase's static permittivity along c", "methods_and_checks": ["DFT, for one domain at 0 K, from structures that the learned potential PET-MAD proposed. Each functional has its own relaxations. Against measurements, the static permittivity of stress-free cells in r²SCAN+rVV10 had errors of −35 to +15% (9 values) in AlN and its alloys."], "members": [{"member": "n = 0 (Al48N48)", "r²SCAN+rVV10": 8.97, "r²SCAN": 9.0, "PBEsol": 9.59, "LDA": 9.34}, {"member": "n = 4 (Al44La4N48)", "r²SCAN+rVV10": 11.15, "r²SCAN": 11.18, "PBEsol": 11.91, "LDA": 11.66}, {"member": "n = 8 (Al40La8N48)", "r²SCAN+rVV10": 13.02, "r²SCAN": 13.11, "PBEsol": 13.88, "LDA": 13.59}, {"member": "n = 16 (Al32La16N48)", "r²SCAN+rVV10": 17.6, "r²SCAN": 17.78, "PBEsol": 18.52, "LDA": 18.26}], "agreement": {"margin": 0.05, "all methods": {"on_each_member's_sign": {"agree": 4, "disagree": 0}, "on_each_pair's_order": {"agree": 6, "disagree": 0}}, "r²SCAN against r²SCAN+rVV10": {"on_each_member's_sign": {"agree": 4, "disagree": 0}, "on_each_pair's_order": {"agree": 6, "disagree": 0}, "mean_difference": 0.0825, "mean_absolute_difference_as_percent_of_the_mean_size": 0.7, "mean_absolute_difference_in_changes_between_members_as_percent_of_their_mean_size": 1.8}, "PBEsol against r²SCAN+rVV10": {"on_each_member's_sign": {"agree": 4, "disagree": 0}, "on_each_pair's_order": {"agree": 6, "disagree": 0}, "mean_difference": 0.79, "mean_absolute_difference_as_percent_of_the_mean_size": 6.2, "mean_absolute_difference_in_changes_between_members_as_percent_of_their_mean_size": 3.6}, "LDA against r²SCAN+rVV10": {"on_each_member's_sign": {"agree": 4, "disagree": 0}, "on_each_pair's_order": {"agree": 6, "disagree": 0}, "mean_difference": 0.527, "mean_absolute_difference_as_percent_of_the_mean_size": 4.2, "mean_absolute_difference_in_changes_between_members_as_percent_of_their_mean_size": 3.4}}}, {"quantity": "the wurtzite phase's e33, in C/m²", "methods_and_checks": ["DFT, for one domain at 0 K, from structures that the learned potential PET-MAD proposed. Each functional has its own relaxations. Against measurements, the constants e of stress-free cells in r²SCAN+rVV10 had errors of −13 to +24% (14 values) in AlN and its alloys."], "members": [{"member": "n = 0 (Al48N48)", "r²SCAN+rVV10": 1.34, "r²SCAN": 1.29, "PBEsol": 1.4, "LDA": 1.46}, {"member": "n = 4 (Al44La4N48)", "r²SCAN+rVV10": 1.33, "r²SCAN": 1.28, "PBEsol": 1.42, "LDA": 1.49}, {"member": "n = 8 (Al40La8N48)", "r²SCAN+rVV10": 1.02, "r²SCAN": 0.96, "PBEsol": 1.16, "LDA": 1.22}, {"member": "n = 16 (Al32La16N48)", "r²SCAN+rVV10": 0.99, "r²SCAN": 0.91, "PBEsol": 1.11, "LDA": 1.18}], "agreement": {"margin": 0.015, "all methods": {"on_each_member's_sign": {"agree": 4, "disagree": 0}, "on_each_pair's_order": {"agree": 5, "disagree": 0, "too_close_to_tell": 1}}, "r²SCAN against r²SCAN+rVV10": {"on_each_member's_sign": {"agree": 4, "disagree": 0}, "on_each_pair's_order": {"agree": 5, "disagree": 0, "too_close_to_tell": 1}, "mean_difference": -0.06, "mean_absolute_difference_as_percent_of_the_mean_size": 5.1, "mean_absolute_difference_in_changes_between_members_as_percent_of_their_mean_size": 7.4}, "PBEsol against r²SCAN+rVV10": {"on_each_member's_sign": {"agree": 4, "disagree": 0}, "on_each_pair's_order": {"agree": 5, "disagree": 0, "too_close_to_tell": 1}, "mean_difference": 0.102, "mean_absolute_difference_as_percent_of_the_mean_size": 8.8, "mean_absolute_difference_in_changes_between_members_as_percent_of_their_mean_size": 19.9}, "LDA against r²SCAN+rVV10": {"on_each_member's_sign": {"agree": 4, "disagree": 0}, "on_each_pair's_order": {"agree": 5, "disagree": 0, "too_close_to_tell": 1}, "mean_difference": 0.167, "mean_absolute_difference_as_percent_of_the_mean_size": 14.3, "mean_absolute_difference_in_changes_between_members_as_percent_of_their_mean_size": 19.9}}}, {"quantity": "the wurtzite phase's d33 with its plane clamped, in pm/V", "methods_and_checks": ["DFT, for one domain at 0 K, from structures that the learned potential PET-MAD proposed. Each functional has its own relaxations. Against measurements, the constants d of stress-free cells in r²SCAN+rVV10 had errors of −22 to +28% (9 values) in AlN and its alloys."], "members": [{"member": "n = 0 (Al48N48)", "r²SCAN+rVV10": 3.23, "r²SCAN": 3.13, "PBEsol": 3.67, "LDA": 3.65}, {"member": "n = 4 (Al44La4N48)", "r²SCAN+rVV10": 3.7, "r²SCAN": 3.58, "PBEsol": 4.29, "LDA": 4.29}, {"member": "n = 8 (Al40La8N48)", "r²SCAN+rVV10": 3.15, "r²SCAN": 2.99, "PBEsol": 3.9, "LDA": 3.89}, {"member": "n = 16 (Al32La16N48)", "r²SCAN+rVV10": 4.06, "r²SCAN": 3.83, "PBEsol": 4.76, "LDA": 4.8}], "agreement": {"margin": 0.05, "all methods": {"on_each_member's_sign": {"agree": 4, "disagree": 0}, "on_each_pair's_order": {"agree": 5, "disagree": 1}}, "r²SCAN against r²SCAN+rVV10": {"on_each_member's_sign": {"agree": 4, "disagree": 0}, "on_each_pair's_order": {"agree": 6, "disagree": 0}, "mean_difference": -0.152, "mean_absolute_difference_as_percent_of_the_mean_size": 4.3, "mean_absolute_difference_in_changes_between_members_as_percent_of_their_mean_size": 13.4}, "PBEsol against r²SCAN+rVV10": {"on_each_member's_sign": {"agree": 4, "disagree": 0}, "on_each_pair's_order": {"agree": 5, "disagree": 1}, "mean_difference": 0.62, "mean_absolute_difference_as_percent_of_the_mean_size": 17.5, "mean_absolute_difference_in_changes_between_members_as_percent_of_their_mean_size": 32.5}, "LDA against r²SCAN+rVV10": {"on_each_member's_sign": {"agree": 4, "disagree": 0}, "on_each_pair's_order": {"agree": 5, "disagree": 1}, "mean_difference": 0.623, "mean_absolute_difference_as_percent_of_the_mean_size": 17.6, "mean_absolute_difference_in_changes_between_members_as_percent_of_their_mean_size": 34.7}}}, {"quantity": "the wurtzite phase's thickness coupling kt², in %", "methods_and_checks": ["DFT, for one domain at 0 K, from structures that the learned potential PET-MAD proposed. Each functional has its own relaxations. Against measurements, the coupling of stress-free cells in r²SCAN+rVV10 had errors of −4 to +94% (7 values) in AlN and its alloys."], "members": [{"member": "n = 0 (Al48N48)", "r²SCAN+rVV10": 5.2, "r²SCAN": 4.8, "PBEsol": 5.7, "LDA": 6.1}, {"member": "n = 4 (Al44La4N48)", "r²SCAN+rVV10": 4.7, "r²SCAN": 4.4, "PBEsol": 5.5, "LDA": 5.8}, {"member": "n = 8 (Al40La8N48)", "r²SCAN+rVV10": 2.7, "r²SCAN": 2.4, "PBEsol": 3.6, "LDA": 3.8}, {"member": "n = 16 (Al32La16N48)", "r²SCAN+rVV10": 2.5, "r²SCAN": 2.2, "PBEsol": 3.1, "LDA": 3.4}], "agreement": {"margin": 0.15, "all methods": {"on_each_member's_sign": {"agree": 4, "disagree": 0}, "on_each_pair's_order": {"agree": 6, "disagree": 0}}, "r²SCAN against r²SCAN+rVV10": {"on_each_member's_sign": {"agree": 4, "disagree": 0}, "on_each_pair's_order": {"agree": 6, "disagree": 0}, "mean_difference": -0.325, "mean_absolute_difference_as_percent_of_the_mean_size": 8.6, "mean_absolute_difference_in_changes_between_members_as_percent_of_their_mean_size": 3.0}, "PBEsol against r²SCAN+rVV10": {"on_each_member's_sign": {"agree": 4, "disagree": 0}, "on_each_pair's_order": {"agree": 6, "disagree": 0}, "mean_difference": 0.7, "mean_absolute_difference_as_percent_of_the_mean_size": 18.5, "mean_absolute_difference_in_changes_between_members_as_percent_of_their_mean_size": 13.9}, "LDA against r²SCAN+rVV10": {"on_each_member's_sign": {"agree": 4, "disagree": 0}, "on_each_pair's_order": {"agree": 6, "disagree": 0}, "mean_difference": 1.0, "mean_absolute_difference_as_percent_of_the_mean_size": 26.5, "mean_absolute_difference_in_changes_between_members_as_percent_of_their_mean_size": 7.9}}}, {"quantity": "the wurtzite phase's C33, in GPa", "methods_and_checks": ["DFT, for one domain at 0 K, from structures that the learned potential PET-MAD proposed. Each functional has its own relaxations. Against measurements, the stiffness of stress-free cells in r²SCAN+rVV10 had errors of −16 to +14% (19 values) in AlN and its alloys."], "members": [{"member": "n = 0 (Al48N48)", "r²SCAN+rVV10": 414.0, "r²SCAN": 413.0, "PBEsol": 383.0, "LDA": 401.0}, {"member": "n = 4 (Al44La4N48)", "r²SCAN+rVV10": 358.0, "r²SCAN": 357.0, "PBEsol": 331.0, "LDA": 347.0}, {"member": "n = 8 (Al40La8N48)", "r²SCAN+rVV10": 324.0, "r²SCAN": 321.0, "PBEsol": 299.0, "LDA": 315.0}, {"member": "n = 16 (Al32La16N48)", "r²SCAN+rVV10": 244.0, "r²SCAN": 238.0, "PBEsol": 233.0, "LDA": 246.0}], "agreement": {"margin": 1.5, "all methods": {"on_each_member's_sign": {"agree": 4, "disagree": 0}, "on_each_pair's_order": {"agree": 6, "disagree": 0}}, "r²SCAN against r²SCAN+rVV10": {"on_each_member's_sign": {"agree": 4, "disagree": 0}, "on_each_pair's_order": {"agree": 6, "disagree": 0}, "mean_difference": -2.75, "mean_absolute_difference_as_percent_of_the_mean_size": 0.8, "mean_absolute_difference_in_changes_between_members_as_percent_of_their_mean_size": 3.1}, "PBEsol against r²SCAN+rVV10": {"on_each_member's_sign": {"agree": 4, "disagree": 0}, "on_each_pair's_order": {"agree": 6, "disagree": 0}, "mean_difference": -23.5, "mean_absolute_difference_as_percent_of_the_mean_size": 7.0, "mean_absolute_difference_in_changes_between_members_as_percent_of_their_mean_size": 11.4}, "LDA against r²SCAN+rVV10": {"on_each_member's_sign": {"agree": 4, "disagree": 0}, "on_each_pair's_order": {"agree": 6, "disagree": 0}, "mean_difference": -7.75, "mean_absolute_difference_as_percent_of_the_mean_size": 2.6, "mean_absolute_difference_in_changes_between_members_as_percent_of_their_mean_size": 8.6}}}]}